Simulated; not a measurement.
{"formula": "ZnMoN2", "space_group": "P6_3/mmc", "property": "phonon spectrum", "method": {"name": "harmonic phonons by finite displacements in r²SCAN", "program": "The DFT code for the forces and phonopy 4.13 for the interpolation, with our own scripts for the force constants and sums", "known_error": "In our tests of r²SCAN on insulators without moments, the highest optical frequency at Γ, without any longitudinal shift, was typically 1.3% from the measured one (91 crystals) and the entropy at 298 K 1.2% (62), with nine in ten within about 6 and 4%, but one soft polar mode was 30% too low."}, "notes": ["The force constants are from frozen waves at 8 distinct wavevectors, on a superlattice that is at least 11 Å across.", "The LO–TO splitting is from Born charges and ε∞ found by perturbation theory with r²SCAN.", "The sums over the modes are given whether or not the crystal survives to each temperature, and leave out anharmonicity and thermal expansion.", "An instability between the calculated wavevectors could be missed, as could a weak one to a uniform strain.", "The Debye temperature is that of a Debye spectrum with the same mean frequency, and can lie far from the usual one, which rests on the sound waves.", "The dispersion's lines are in the reciprocal axes of the conventional cell, and run from Γ up to the wave that doubles the primitive cell. A point with * is interpolated, which is least sure for the lowest branches, and can make a real mode imaginary. At ζ = 0 the longitudinal modes have their shift for that direction."], "caution": "The crystal's structure or ground state is in some doubt; see the notes after the results.", "values": {"has_imaginary_modes": false, "highest_frequency_cm-1": 739, "optical_frequencies_at_gamma_cm-1": [72, 72, 81, 81, 101, 101, 199, 238, 243, 469, 469, 472, 472, 516, 516, 528, 528, 660, 716, 732, 739], "frequencies_at_zone_boundary_cm-1": {"A": [43, 43, 43, 43, 95, 95, 95, 95, 119, 119, 287, 287, 470, 470, 470, 470, 522, 522, 522, 522, 718, 718, 736, 736], "M": [114, 115, 146, 152, 201, 210, 238, 249, 252, 262, 355, 363, 477, 478, 481, 513, 514, 549, 556, 578, 592, 616, 626, 645], "L": [114, 114, 149, 149, 206, 206, 244, 244, 257, 257, 359, 359, 479, 479, 502, 502, 514, 514, 584, 584, 597, 597, 638, 638]}, "dispersion_cm-1": {"(ζ, 0, 0)": {"ζ = 0": [0, 0, 0, 72, 72, 81, 81, 101, 142, 199, 238, 243, 469, 469, 472, 472, 516, 516, 528, 571, 660, 716, 732, 739], "ζ = 1/8*": [55, 67, 87, 110, 115, 120, 124, 157, 175, 187, 219, 229, 466, 481, 481, 494, 514, 526, 535, 569, 639, 675, 716, 720], "ζ = 1/4": [96, 99, 122, 148, 168, 168, 172, 186, 202, 221, 267, 278, 468, 496, 503, 512, 523, 526, 558, 565, 590, 622, 671, 695], "ζ = 3/8*": [110, 110, 152, 153, 184, 200, 219, 231, 233, 246, 334, 341, 474, 488, 501, 508, 518, 551, 556, 571, 583, 612, 625, 668], "ζ = 1/2": [114, 115, 146, 152, 201, 210, 238, 249, 252, 262, 355, 363, 477, 478, 481, 513, 514, 549, 556, 578, 592, 616, 626, 645]}, "(ζ, ζ, 0)": {"ζ = 0": [0, 0, 0, 72, 72, 81, 81, 101, 142, 199, 238, 243, 469, 469, 472, 472, 516, 516, 528, 571, 660, 716, 732, 739], "ζ = 1/6*": [110, 112, 138, 153, 160, 178, 210, 213, 215, 218, 285, 294, 481, 486, 513, 517, 530, 534, 561, 562, 571, 605, 654, 685], "ζ = 1/4": [143, 144, 148, 152, 181, 191, 237, 248, 285, 290, 338, 340, 473, 506, 511, 516, 538, 540, 564, 565, 567, 579, 613, 641], "ζ = 1/3*": [145, 146, 176, 176, 177, 177, 250, 250, 320, 320, 348, 350, 481, 481, 516, 516, 544, 544, 548, 569, 588, 588, 593, 608], "ζ = 1/2": [114, 115, 146, 152, 201, 210, 238, 249, 252, 262, 355, 363, 477, 478, 481, 513, 514, 549, 556, 578, 592, 616, 626, 645]}, "(0, 0, ζ)": {"ζ = 0": [0, 0, 0, 72, 72, 81, 81, 101, 101, 199, 243, 307, 469, 469, 472, 472, 516, 516, 528, 528, 716, 721, 732, 739], "ζ = 1/8*": [11, 11, 31, 68, 68, 84, 84, 101, 101, 189, 250, 305, 469, 469, 472, 472, 516, 516, 527, 527, 716, 721, 733, 738], "ζ = 1/4*": [22, 22, 61, 61, 61, 88, 88, 100, 100, 170, 263, 302, 470, 470, 471, 471, 518, 518, 526, 526, 717, 720, 734, 738], "ζ = 3/8*": [33, 33, 52, 52, 91, 92, 92, 98, 98, 145, 276, 296, 470, 470, 471, 471, 520, 520, 524, 524, 717, 719, 735, 737], "ζ = 1/2": [43, 43, 43, 43, 95, 95, 95, 95, 119, 119, 287, 287, 470, 470, 470, 470, 522, 522, 522, 522, 718, 718, 736, 736]}}, "density_of_states": {"bin_width_cm-1": 40, "percent_of_modes": [0, 1, 6, 12, 9, 8, 7, 3, 5, 0, 0, 4, 14, 9, 11, 5, 4, 2, 0]}, "mean_frequency_cm-1": 378, "mean_frequency_by_element_cm-1": {"Zn": 156, "Mo": 290, "N": 533}, "debye_temperature_of_the_mean_frequency_K": 725, "widest_gap_cm-1": 103, "branch_groups": [{"branches": 12, "range_cm-1": [0, 363], "kinetic_energy_percent": {"Zn": 50, "Mo": 43}}, {"branches": 12, "range_cm-1": [466, 739], "kinetic_energy_percent": {"N": 93}}], "zero_point_energy_meV_per_atom": 70.3, "vibrational_free_energy_meV_per_atom": {"50 K": 70, "100 K": 69, "200 K": 61, "298 K": 46, "600 K": -34, "1000 K": -196}, "vibrational_entropy_J_per_K_mol_atoms": {"50 K": 0.8, "100 K": 3.9, "200 K": 11.2, "298 K": 17.8, "600 K": 32.5, "1000 K": 44.6}, "isochoric_heat_capacity_J_per_K_mol_atoms": {"50 K": 2.3, "100 K": 7.1, "200 K": 14.3, "298 K": 18.5, "600 K": 23.0, "1000 K": 24.2}, "isochoric_specific_heat_at_298_K_J_per_g_K": 0.392, "mean_on_site_force_constant_N_per_m": {"Zn": 103, "Mo": 560, "N": 244}, "rms_displacement_along_one_axis_at_298_K_Å": {"Zn": 0.078, "Mo": 0.044, "N": 0.062}, "rms_displacement_along_one_axis_at_0_K_Å": {"Zn": 0.043, "Mo": 0.027, "N": 0.05}, "rms_displacement_by_axis_at_298_K_Å": {"Zn": {"c": 0.071, "perpendicular to c": 0.081}, "Mo": {"c": 0.047, "perpendicular to c": 0.042}, "N": {"c": 0.06, "perpendicular to c": 0.063}}}, "structure": {"cell": {"a": 2.905, "c": 10.694}, "sites": [["Zn", "2a", 0, 0, 0], ["Mo", "2c", "1/3", "2/3", 0.25], ["N", "4f", "1/3", "2/3", 0.6294]], "relaxed_in": "r²SCAN", "starting_structure": "a calculated one from the Open Quantum Materials Database"}, "ground_state": {"method": "r²SCAN", "program": "dft", "energy_above_hull_meV_per_atom": 22, "magnetic_order": "none"}, "notes_on_the_results": {"notes": ["The optical frequencies at Γ are without the shift of the longitudinal modes, which takes none above the highest.", "The zone's boundary is listed only where a wave doubles the cell. The softest mode there has 51% of its kinetic energy on Mo, 34% on Zn and 15% on N, and moves the atoms mostly perpendicular to c.", "The remaining notes are on the crystal's structure and ground state.", "Another structure of this formula, one from the Materials Project in space group P6_3mc, lies 15 meV per atom below the crystal.", "In r²SCAN, a gap as narrow as this crystal's is often half the real one, or less."]}, "run_times": {"this_property": ["r²SCAN single point (8 atoms, 768 k-points): 11 s on 4 vCPUs (AMD EPYC).", "r²SCAN single point, 32 runs: from 12 s (8 atoms, 768 k-points) to 69 s (32 atoms, 192 k-points) on 16 vCPUs (AMD EPYC), summing to 20 min.", "r²SCAN DFPT permittivity and Born charges with their ground state (8 atoms, 243 k-points, further k-points of its own for the field's response): 17 s on 4 vCPUs (AMD EPYC).", "phonopy, phonon spectrum and thermal properties from given force constants (8 atoms): 2 s on 4 vCPUs (Intel Xeon).", "phonopy, phonon density of states from given force constants (8 atoms): 2 s on 4 vCPUs (Intel Xeon).", "phonopy, phonon dispersion from given force constants (8 atoms): 2 s on 4 vCPUs (Intel Xeon).", "Together these used 5.3 vCPU-hours."]}}